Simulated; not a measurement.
{"formula": "Al2Se3", "space_group": "Cc", "property": "Raman spectrum", "method": {"name": "harmonic modes at Γ, from force constants, Born charges and Raman tensors by perturbation theory in r²SCAN, with Placzek's formula for a powder's areas at 532 nm and 300 K, off resonance", "program": "The DFT code, with our own scripts for the modes, their symmetries and their areas", "known_error": "In our tests on 40 insulators, half of 110 measured Raman lines were met within 1.4%, and nine in ten within 7%; the line of largest area was the one that is measured strongest in 8 of 10 crystals (whose spectra we took from memory), and no efficiency was set against a measured one."}, "notes": ["Strongest means of largest area. Widths aren't calculated, and a narrow line may stand taller.", "Only a few kinds of bond are examined in naming a mode's motion, so it may also stretch others.", "The remaining notes are on the crystal's structure and ground state.", "The gap in r²SCAN is typically 20 to 30% too narrow, by our tests."], "caution": "Some of these results are doubtful; see the notes after them.", "structure": {"cell": {"a": 11.824, "b": 6.78, "c": 7.392, "beta": 121.09}, "sites": [["Al", "4a", 0, 0.0657, 0], ["Al", "4a", 0.1589, 0.4035, 0.4879], ["Se", "4a", 0.0292, 0.4139, 0.1035], ["Se", "4a", 0.2021, 0.0889, 0.6288], ["Se", "4a", 0.3628, 0.4112, 0.1152]], "relaxed_in": "r²SCAN", "starting_structure": "a measured one from the Crystallography Open Database"}, "values": {"lines_allowed_by_symmetry": 27, "strongest_line_cm-1": 153, "strongest_line_percent_of_area": 46, "strongest_line_efficiency_1e-9_per_cm_per_sr": 920, "total_efficiency_1e-9_per_cm_per_sr": 2000, "lines": [{"frequency_cm-1": 56, "symmetry": "A′", "area_percent_of_strongest": 13, "kinetic_energy_and_motion": "Se 92%"}, {"frequency_cm-1": 69, "symmetry": "A″", "area_percent_of_strongest": 7, "kinetic_energy_and_motion": "Se 89%"}, {"frequency_cm-1": 75, "symmetry": "A′", "area_percent_of_strongest": 2, "kinetic_energy_and_motion": "Se 80%, Al 20%"}, {"frequency_cm-1": 79, "symmetry": "A″", "area_percent_of_strongest": 5, "kinetic_energy_and_motion": "Se 88%"}, {"frequency_cm-1": 96, "symmetry": "A″", "area_percent_of_strongest": "<1", "kinetic_energy_and_motion": "Se 86%"}, {"frequency_cm-1": 101, "symmetry": "A′", "area_percent_of_strongest": 15, "kinetic_energy_and_motion": "Se 88%"}, {"frequency_cm-1": 113, "symmetry": "A″", "area_percent_of_strongest": 4, "kinetic_energy_and_motion": "Se 86%"}, {"frequency_cm-1": 118, "symmetry": "A′", "area_percent_of_strongest": 34, "kinetic_energy_and_motion": "Se 86%"}, {"frequency_cm-1": 128, "symmetry": "A′", "area_percent_of_strongest": 10, "kinetic_energy_and_motion": "Se 78%, Al 22%"}, {"frequency_cm-1": 132, "symmetry": "A″", "area_percent_of_strongest": 5, "kinetic_energy_and_motion": "Se 85%, Al 15%"}, {"frequency_cm-1": 145, "symmetry": "A″", "area_percent_of_strongest": 3, "kinetic_energy_and_motion": "Se 83%, Al 17%"}, {"frequency_cm-1": 153, "symmetry": "A′", "area_percent_of_strongest": 100, "kinetic_energy_and_motion": "Se 92%"}, {"frequency_cm-1": 202, "symmetry": "A″", "area_percent_of_strongest": "<1", "kinetic_energy_and_motion": "Se 99%"}, {"frequency_cm-1": 210, "symmetry": "A″", "area_percent_of_strongest": 1, "kinetic_energy_and_motion": "Se 98%"}, {"frequency_cm-1": 213, "symmetry": "A′", "area_percent_of_strongest": 1, "kinetic_energy_and_motion": "Se 98%"}, {"frequency_cm-1": 290, "symmetry": "A′", "area_percent_of_strongest": 1, "kinetic_energy_and_motion": "Al 72%, Se 28%; stretches Al–Se"}, {"frequency_cm-1": 294, "symmetry": "A″", "area_percent_of_strongest": "<1", "kinetic_energy_and_motion": "Al 73%, Se 27%; stretches Al–Se"}, {"frequency_cm-1": 297, "symmetry": "A′", "area_percent_of_strongest": 2, "kinetic_energy_and_motion": "Al 74%, Se 26%; stretches Al–Se"}, {"frequency_cm-1": 307, "symmetry": "A″", "area_percent_of_strongest": 1, "kinetic_energy_and_motion": "Al 74%, Se 26%; stretches Al–Se"}, {"frequency_cm-1": 321, "symmetry": "A′", "area_percent_of_strongest": "<1", "kinetic_energy_and_motion": "Al 75%, Se 25%; stretches Al–Se"}, {"frequency_cm-1": 344, "symmetry": "A′", "area_percent_of_strongest": "<1", "kinetic_energy_and_motion": "Al 87%; stretches Al–Se"}, {"frequency_cm-1": 347, "symmetry": "A″", "area_percent_of_strongest": "<1", "kinetic_energy_and_motion": "Al 89%; stretches Al–Se"}, {"frequency_cm-1": 361, "symmetry": "A″", "area_percent_of_strongest": "<1", "kinetic_energy_and_motion": "Al 95%; stretches Al–Se"}, {"frequency_cm-1": 389, "symmetry": "A″", "area_percent_of_strongest": "<1", "kinetic_energy_and_motion": "Al 79%, Se 21%; stretches Al–Se"}, {"frequency_cm-1": 399, "symmetry": "A′", "area_percent_of_strongest": "<1", "kinetic_energy_and_motion": "Al 81%, Se 19%; stretches Al–Se"}, {"frequency_cm-1": 411, "symmetry": "A″", "area_percent_of_strongest": 1, "kinetic_energy_and_motion": "Al 86%; stretches Al–Se"}, {"frequency_cm-1": 425, "symmetry": "A′", "area_percent_of_strongest": 6, "kinetic_energy_and_motion": "Al 87%; stretches Al–Se"}], "optical_modes_by_where_symmetry_allows_them": {"Raman and infrared": "13A′ + 14A″"}, "mean_electronic_permittivity": 5.34}, "ground_state": {"method": "r²SCAN", "program": "dft", "energy_above_hull_meV_per_atom": 0, "magnetic_order": "none"}, "notes_on_the_results": {"notes": ["In the vibration at 153 cm⁻¹, with the largest move of an atom taken as 0.1 Å, the first-order changes of length include +0.02 to +0.05 Å for Al–Se (2.31 to 2.45 Å long, and changing most at 2.44).", "For the three strongest lines, the sites with at least 15% of the kinetic energy are: Se2 (52%), Se1 (20%) and Se3 (19%) in the A′ line at 153 cm⁻¹; Se1 (53%) and Se3 (19%) in the A′ line at 118 cm⁻¹; Se3 (60%) and Se1 (24%) in the A′ line at 101 cm⁻¹. An element's sites are numbered in the structure's order.", "With a least direct gap of only 2.54 eV in r²SCAN, the Raman strengths are rough, and in our test a gap of 1.2 eV gave ZnO the wrong strongest line. They grow fast as a gap narrows, so any error in the gap shows in them, and a laser of 2.33 eV that is near the real gap, or above it, gives other strengths, by resonance.", "Polar modes are given at their transverse frequencies, with only the Raman area that is scattered within about 15 cm⁻¹ of those. Their longitudinal and oblique waves scatter at other frequencies, up to 440 cm⁻¹, and are left out of the lines, the total and the shares.", "A separate calculation of its harmonic spectrum, by frozen waves, found no imaginary mode at its own wavevectors."]}, "run_times": {"this_property": ["r²SCAN DFPT Γ-point phonons, permittivity and Born charges with their ground state (10 atoms, 60 k-points, further k-points of its own for the field's response): 46 s on 16 vCPUs (AMD EPYC).", "r²SCAN DFPT Raman tensors and χ⁽²⁾ with their ground state (10 atoms, 48 k-points, 5×5×5 k-mesh for the density and further k-points of its own for the field's response): 2.1 min on 16 vCPUs (AMD EPYC).", "Together these used 45 vCPU-minutes."]}}